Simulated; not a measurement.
{"formula": "La4NiSe3", "space_group": "P2/c", "property": "electric field gradients and quadrupole couplings", "method": {"name": "r²SCAN+rVV10", "program": "our DFT code", "known_error": "In our tests on 74 crystals, 83 quadrupole couplings of various elements lay typically 10% from the measured ones, and within 25% four times in five, though small ones can be far off."}, "notes": ["The gradients are for atoms at rest. Vzz is the tensor's principal value of largest size. A coupling is the size of eQVzz/h, for the isotope's tabulated quadrupole moment Q (Stone, IAEA, INDC(NDS)-0833, 2021). A site's number counts its element's sites in the structure's order.", "The gradient at Ni is less sure than the known error says. In our repeats of gradients over 0.3 × 10²¹ V/m² that passed our other checks, our DFT code's and VASP's sizes differed by over a quarter at 17 of 48 sites of Ni and 12 of 44 of Ir, against 4% of all others."], "caution": "Some of these results are doubtful; see the notes after them.", "structure": {"cell": {"a": 7.469, "b": 8.646, "c": 7.258, "beta": 108.28}, "sites": [["La", "4g", 0.2255, 0.1186, 0.0173], ["La", "4g", 0.2455, 0.3661, 0.4951], ["Ni", "2e", 0, 0.1266, 0.25], ["Se", "2e", 0, 0.6223, 0.25], ["Se", "2f", 0.5, 0.38, 0.25], ["Se", "2f", 0.5, 0.8738, 0.25]], "relaxed_in": "r²SCAN+rVV10", "starting_structure": "a calculated one from the Alexandria database"}, "values": {"sites": {"La1": {"Vzz_1e21_V_per_m2": 7.41, "asymmetry": 0.04, "Vzz_axis": "towards a neighbouring Ni", "isotope": "139La", "quadrupole_coupling_size_MHz": 36.9, "highest_NQR_line_MHz": 7.91}, "La2": {"Vzz_1e21_V_per_m2": -1.62, "asymmetry": 0.76, "Vzz_axis": "along its bonds to Ni and Se", "isotope": "139La", "quadrupole_coupling_size_MHz": 8.06, "highest_NQR_line_MHz": 1.62}, "Ni": {"Vzz_1e21_V_per_m2": 11.3, "asymmetry": 0.01, "isotope": "61Ni", "quadrupole_coupling_size_MHz": 44.1, "highest_NQR_line_MHz": 22.1}, "Se1": {"Vzz_1e21_V_per_m2": 1.92, "asymmetry": 0.88}, "Se2": {"Vzz_1e21_V_per_m2": -5.05, "asymmetry": 0.02}, "Se3": {"Vzz_1e21_V_per_m2": 4.81, "asymmetry": 0.4}}}, "ground_state": {"method": "r²SCAN+rVV10", "program": "our DFT code", "energy_above_hull_meV_per_atom": 43, "magnetic_order": "none"}, "notes_on_the_results": {"notes": ["At Ni, Se1, Se2 and Se3, a coarser mesh of k-points may change the gradient by up to a quarter, or by 0.04 × 10²¹ V/m² where it is small.", "Where the asymmetry is near 1, Vzz's sign and axis say little."]}, "run_times": {"this_property": ["Our DFT code, r²SCAN+rVV10 single point with electric field gradients, 2 runs (16 atoms): 33 s (192 k-points) and 88 s (432 k-points) on 16 vCPUs."]}}